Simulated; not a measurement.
{"formula": "MgRuIrO6", "space_group": "P-31c", "property": "magnetic ground state among collinear orders", "method": {"name": "r²SCAN", "program": "The DFT code, and the DFT code for spin–orbit coupling, in r²SCAN's locally collinear form", "known_error": "On oxides and halides that come out as metals without a U in our tests, it told rightly whether a magnet has a net moment or is an antiferromagnet in 25 of 44, and gave moments to 32 of 38 that have no magnetic order. Its competing phases and elements may have used any of our builds. Put on one zero, their energies agreed within 0.13 meV per atom in nine of ten, but about one magnetic run in fifty ended in another state."}, "notes": ["The moments are spins alone, and a site's is that within a sphere whose radius is about 0.4 of its atom's shortest bond. That holds only a third to three quarters of a 4d or 5d ion's spin.", "The values with spin–orbit coupling rest on a further run, with no atom moved and the spins started along c. All the others leave it out.", "The polarisation is averaged over about 0.1 eV.", "Without a U, r²SCAN can turn an insulating oxide or halide with moments into a metal.", "The magnetic orders were compared without spin–orbit coupling, which is strong on Ru and Ir, and can change which is lowest.", "r²SCAN can give a metal moments that are too large, or that the real one lacks, and can choose the wrong order."], "caution": "Some of these results are doubtful; see the notes after them.", "values": {"magnetic_order": "ferrimagnetic", "kind_of_order_is_decided_in_this_method": true, "net_moment_μB_per_formula_unit": 0.99, "magnetisation_T": 0.13, "site_moments_μB": {"Ru": 1.11, "Ir": -0.42}, "spin_polarisation_at_fermi_level_percent": 86, "with_spin_orbit": {"sizes_of_spin_moments_μB": {"Ru": 1.1, "Ir": 0.37}, "net_spin_moment_μB_per_formula_unit": 1.14}, "without_it_on_the_same_k_points": {"sizes_of_spin_moments_μB": {"Ru": 1.12, "Ir": 0.43}, "net_spin_moment_μB_per_formula_unit": 0.98}, "list_of_orders": [{"order": "the ground state's order (spins opposed in all of the Ir–Ru pairs at 3.57 Å, none of the Ru–Ru pairs at 4.98 Å and none of the Ir–Ir pairs at 5.13 Å)", "energy_meV_per_magnetic_atom": 0}, {"order": "spins opposed in 2/3 of the Ir–Ru pairs at 3.57 Å, 2/3 of the Ru–Ru pairs at 4.98 Å and 2/3 of the Ir–Ir pairs at 5.13 Å", "energy_meV_per_magnetic_atom": 30}, {"order": "spins opposed in half of the Ir–Ru pairs at 3.57 Å, none of the Ru–Ru pairs at 4.98 Å and none of the Ir–Ir pairs at 5.13 Å (0.6 μB on Ir)", "energy_meV_per_magnetic_atom": 43}]}, "structure": {"cell": {"a": 4.981, "c": 8.495}, "sites": [["Mg", "2c", "1/3", "2/3", 0.25], ["Ru", "2b", 0, 0, 0], ["Ir", "2d", "2/3", "1/3", 0.25], ["O", "12i", 0.0098, 0.3357, 0.6234]], "relaxed_in": "r²SCAN", "starting_structure": "a calculated one from the Alexandria database"}, "ground_state": {"method": "r²SCAN", "program": "The DFT code, and the DFT code for spin–orbit coupling, in r²SCAN's locally collinear form", "energy_above_hull_meV_per_atom": 89}, "notes_on_the_results": {"notes": ["By their coarse meshes of k-points, the list's energies can be several meV off.", "This is the lowest state found from ten collinear starts. The list's distances and energies, per Ru, are from rougher runs with fewer k-points, on the structure relaxed from parallel spins. Some spins of a parallel start turned over by themselves, so there is no relaxed parallel state to compare with. The list leaves out further states, from +53 up.", "With spin–orbit coupling, Ir's spin density can point many ways within each atom, and r²SCAN has no unique form for that. The run with it takes the locally collinear form, which follows the spin's direction at each point. The gap and Ir's spin can depend strongly on that choice, and on the code. The projected form, which is the DFT code's default and takes only the spin along one axis, tends to give narrower gaps, and the multicollinear form wider ones. None is known to be the most accurate.", "The integral of the spin density's size, whatever its direction, is 2.39 μB per formula unit with the coupling and 2.45 without it."]}}